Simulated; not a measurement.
{"formula": "C8H8Cl2CoN4", "space_group": "I4_122", "property": "effective masses", "method": {"name": "r²SCAN+rVV10 without spin–orbit coupling or phonons, as the bare bands' conductivity masses, averaged over each edge's carriers at 300 K", "program": "The DFT code and BoltzTraP2 26.3.1", "known_error": "We have no test on magnets or on bands as narrow as its electrons' and holes', whose masses depend strongly on the functional, and whose real carriers often hop as small polarons."}, "notes": ["A carrier's mass is the harmonic mean over directions.", "The distance to the next band is the least at one k-point, among the states within 0.1 eV of the edge.", "The moments are held in their order, which a real crystal may have lost at 300 K. Another order, even of nearly the same energy, can halve or double a heavy mass.", "Values are capped at 50 mₑ. A heavier mass is only rough, and the interpolation's noise can make it far too light.", "Coordinates of k are in the reciprocal axes of the conventional cell.", "The remaining notes are on the crystal's structure and ground state.", "Without a U, the gap in r²SCAN+rVV10 of a compound with moments on an open d shell can be several times too narrow.", "r²SCAN+rVV10 can choose the wrong magnetic order, or give one to a crystal that really has none."], "caution": "Some of these results are doubtful; see the notes after them.", "structure": {"cell": {"a": 7.295, "c": 19.669}, "sites": [["Co", "4a", 0, 0, 0], ["C", "8f", 0.0616, 0.25, 0.125], ["C", "8f", 0.4284, 0.25, 0.125], ["C", "16g", 0.1646, 0.1704, 0.3242], ["N", "16g", 0.146, 0.1598, 0.075], ["H", "8f", 0.5764, 0.25, 0.125], ["H", "8f", 0.9134, 0.25, 0.125], ["H", "16g", 0.0971, 0.1044, 0.2818], ["Cl", "8e", 0.233, 0.767, 0]], "relaxed_in": "r²SCAN+rVV10", "starting_structure": "a measured one from the Crystallography Open Database"}, "values": {"electron_mass_mₑ": "over 50", "electron_density_of_states_mass_mₑ": 18, "effective_density_of_conduction_states_at_300_K_per_cm3": 2e+21, "conduction_bottom_at": "near k = (0.33, 0.33, 0)", "distance_to_the_next_conduction_band_of_its_spin_eV": 0.37, "hole_mass_mₑ": "over 50", "hole_masses_by_direction_mₑ": {"in the ab plane": "over 50", "along c": "over 50"}, "hole_density_of_states_mass_mₑ": 23, "effective_density_of_valence_states_at_300_K_per_cm3": 2.8e+21, "valence_top_at": "zone-boundary point k = (0.5, 0.5, 0)", "distance_to_the_next_valence_band_of_its_spin_eV": 0.17}, "ground_state": {"method": "r²SCAN+rVV10", "program": "dft", "energy_above_hull_meV_per_atom": 223, "magnetic_order": "antiferromagnetic"}, "notes_on_the_results": {"notes": ["Electrons, whose edge lies at a point near k = (0.33, 0.33, 0): 66 mₑ in all directions. Their density-of-states mass, with all bands and valleys, is 18.5 mₑ. At the edge's own wavevector, the next band of its spin lies 0.63 eV higher. Among the states within 0.1 eV of the edge, that vertical distance falls to about 0.37 eV.", "The valence band comes within 0.02 eV of its top at a point near k = (0.33, 0.33, 0) too.", "Holes, whose edge lies at the zone-boundary point k = (0.5, 0.5, 0): 470 mₑ in the ab plane and 410 along c, with a harmonic mean of 450. Their band comes within 0.02 eV of that edge at a point near k = (0.33, 0.33, 0), where the gap counts as direct. Their density-of-states mass, with all bands and valleys, is 23.0 mₑ. At the edge's own wavevector, the next band of its spin lies 0.23 eV lower. Among the states within 0.1 eV of the edge, that vertical distance falls to about 0.17 eV.", "HSE06 puts the conduction bottom at Γ, so the electrons' masses may differ from these.", "HSE06 puts the valence top at zone-boundary point k = (0, 0, 1), so the holes' masses may differ from these.", "The gap of these bands, 1.58 eV, is well under HSE06's, 3.64, but HSE06 can overstate the gaps of such compounds, so either may be the nearer."]}, "run_times": {"this_property": ["r²SCAN+rVV10 single point with band energies, 5 runs (46 atoms, 75 k-points, spin-polarised): from 27 s (bands at 1 k-point) to 4.0 min (bands at 320 k-points) on 16 vCPUs (AMD EPYC), summing to 9.2 min.", "BoltzTraP2, band interpolation and Boltzmann transport (46 atoms, 14 bands, 32 irreducible k-points): 4 s on 4 vCPUs (Intel Xeon).", "Together these used 2.5 vCPU-hours."]}}